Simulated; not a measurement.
{"formula": "LaScO3", "space_group": "Pnma", "property": "Seebeck coefficient against doping and temperature", "of": {"carriers": "holes"}, "method": {"name": "Boltzmann equation at a constant relaxation time, on r²SCAN's bands with spin–orbit coupling", "program": "The DFT code and BoltzTraP2 26.3.1", "known_error": "In our only tests with gaps over 1 eV in r²SCAN, on three oxides and TiCoSb, whose gaps reach 2.2 eV, it fell short of all 14 measured coefficients, typically by a third. Our checks add no k-points between the lines that a note describes, so a value can occasionally be off by several times what they show, above all where many bands cross near an edge, as in a supercell."}, "notes": ["Each mass is that of one parabolic band with as many holes and the same conductivity or Seebeck coefficient.", "The values without an axis are for grains of all orientations side by side.", "While one sign of carrier conducts, the coefficient depends on how the relaxation time changes with energy, and not on its length. The second set of values has scattering in proportion to the density of states, which in doped crystals missed measurements by more, nearly always falling short, and sometimes had the wrong sign.", "Doping only moves the Fermi level in the static crystal's bands, which is crude at 10²¹ per cm³. Phonon drag and polarons are left out, and whether the crystal can be so doped or so heated isn't calculated.", "The remaining notes are on the crystal's structure and ground state.", "The gap in r²SCAN is typically 20 to 30% too narrow, by our tests."], "caution": "Some of these results are doubtful; see the notes after them.", "values": {"net_doping_per_cm3": [1e+18, 1e+19, 1e+20, 1e+21], "seebeck_coefficient_microvolt_per_K": {"300 K": [694, 496, 304, 141], "600 K": [807, 609, 412, 222], "900 K": [861, 662, 464, 269]}, "seebeck_coefficient_with_scattering_by_density_of_states_microvolt_per_K": {"300 K": [564, 368, 184, 53], "600 K": [707, 509, 313, 133], "900 K": [783, 584, 387, 197]}, "seebeck_coefficient_by_axis_microvolt_per_K": {"a": {"300 K": [677, 479, 287, 127], "600 K": [795, 596, 399, 211], "900 K": [852, 654, 456, 262]}, "b": {"300 K": [708, 510, 318, 148], "600 K": [816, 618, 420, 229], "900 K": [865, 666, 468, 273]}, "c": {"300 K": [710, 513, 320, 156], "600 K": [818, 619, 422, 230], "900 K": [869, 670, 472, 276]}}, "conductivity_over_relaxation_time_1e18_per_ohm_m_s": {"300 K": [0.011, 0.11, 1.1, 8.5], "600 K": [0.0064, 0.064, 0.63, 5.7], "900 K": [0.0045, 0.045, 0.45, 4.2]}, "conductivity_over_relaxation_time_by_axis_1e18_per_ohm_m_s": {"a": {"300 K": [0.016, 0.16, 1.5, 11], "600 K": [0.0081, 0.081, 0.8, 7.0], "900 K": [0.0054, 0.054, 0.54, 5.0]}, "b": {"300 K": [0.01, 0.1, 1.0, 8.7], "600 K": [0.0065, 0.065, 0.65, 5.9], "900 K": [0.0047, 0.047, 0.47, 4.5]}, "c": {"300 K": [0.0069, 0.069, 0.67, 5.9], "600 K": [0.0045, 0.045, 0.44, 4.1], "900 K": [0.0033, 0.033, 0.33, 3.1]}}, "fermi_level_below_the_valence_band_top_eV": {"300 K": [-0.13, -0.07, -0.01, 0.07], "600 K": [-0.35, -0.24, -0.12, 0.01], "900 K": [-0.6, -0.42, -0.24, -0.06]}, "conductivity_mass_in_electron_masses": {"300 K": [2.6, 2.6, 2.7, 3.3], "600 K": [4.4, 4.4, 4.5, 5.0], "900 K": [6.3, 6.3, 6.3, 6.7]}, "seebeck_mass_in_electron_masses": {"300 K": [4.7, 4.7, 4.9, 5.6], "600 K": [5.7, 5.7, 5.7, 5.8], "900 K": [5.7, 5.7, 5.7, 5.7]}, "highest_power_factor_over_relaxation_time_1e10_W_per_m_K2_s": {"300 K": 17, "600 K": 28, "900 K": 30}, "doping_at_that_power_factor_per_cm3": {"300 K": 1e+21, "600 K": 1e+21, "900 K": 1e+21}, "seebeck_coefficient_at_that_power_factor_microvolt_per_K": {"300 K": 143, "600 K": 222, "900 K": 269}, "gap_of_these_bands_eV": 4.49}, "structure": {"cell": {"a": 5.795, "b": 8.097, "c": 5.678}, "sites": [["La", "4c", 0.0439, 0.25, 0.4891], ["Sc", "4a", 0, 0, 0], ["O", "4c", 0.4678, 0.25, 0.5979], ["O", "8d", 0.2041, 0.5521, 0.7042]], "relaxed_in": "r²SCAN", "starting_structure": "a measured one from the Crystallography Open Database"}, "ground_state": {"method": "r²SCAN", "program": "dft", "energy_above_hull_meV_per_atom": 0, "magnetic_order": "none"}, "notes_on_the_results": {"notes": ["The bands have a gap of 4.49 eV, against a gap of 4.50 eV without spin–orbit coupling. r²SCAN puts empty f bands too low and filled ones too high, so these results would be unreliable if the narrow f bands of La lay near a band edge, which this calculation doesn't tell.", "Within 0.3 eV of their top, the valence bands have maxima at Γ (one valley), at Γ (one valley, 0.05 eV lower), at the zone-boundary point k = (0.5, 0, 0) (one valley, shared by 2 bands, 0.10 eV lower), at a point near k = (0, 0, 0.14) (2 valleys, 0.11 eV lower) and further off at other points. Here k is in the reciprocal axes of the conventional cell. Valleys with a barrier of under 15 meV between them count as one. Where two bands cross, the interpolation can make the crossing look like a valley.", "The sums count the calculated bands' states within 1.2 eV of the band edges, with BoltzTraP2's limit on the Fermi function's argument (fd._FD_XMAX) set to 60. For the second set, our script finds the mean squared velocity at each energy in bins of 0.005 meV, on up to eight randomly shifted k-meshes.", "BoltzTraP2 interpolated the bands from 322 k-points that symmetry leaves distinct, and misses further points near the edges by about 2 meV. The crystal's lattice planes lie up to 8.1 Å apart, so each k-point near a band edge was put on a line of 12 across the zone, at right angles to those planes. As a check, the sums were repeated with lines of half as many, and with a Fourier series that is smoother from one line to the next, each time with other random shifts. That changes the given tables of Seebeck coefficients and conductivities by 4% or less, with a coefficient's size taken as at least 86 μV/K and at most 500.", "The highest power factor is sought among the dopings of 10¹⁷ to 10²¹ per cm³ that give the coefficient the carriers' own sign, and leave the Fermi level within 0.5 eV of the gap. At 600 and 900 K it is still rising at one of those limits."]}, "run_times": {"this_property": ["r²SCAN+SOC single point with band energies, 4 runs (20 atoms, 36 k-points): from 56 s (bands at 36 k-points) to 10 min (bands at 122 k-points) on 16 vCPUs, summing to 23 min.", "BoltzTraP2, band interpolation and Boltzmann transport, 3 runs (20 atoms, 29 bands): from 42 s (169 irreducible k-points) to 64 s (322 irreducible k-points) on 4 vCPUs (AMD EPYC), summing to 2.6 min.", "BoltzTraP2, band interpolation and search for valleys (20 atoms, 29 bands, 84 irreducible k-points): 2 s on 4 vCPUs (Intel Xeon).", "Together these used 6.3 vCPU-hours."]}}